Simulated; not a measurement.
{"material": "amorphous SiO₂/largely crystalline HfO₂ with an oxide layer of 75% Rb and 25% U", "family": "dipole layers between amorphous silica and largely crystalline hafnia", "design": {"dopant": "Rb", "codopant": "U", "share": 25}, "added_cations_1e14_per_cm2": {"Rb": 5.44, "U": 1.81}, "method": "Learned potentials made this structure. NEP89 quenched the two films, and PET-MAD relaxed them, and then, with every mass set to 25 u, melted the middle of the stack at 5000 K, held it at 3200 K for 4.5 ps, cooled it to 1400 K in 9 ps and then to 100 K, and relaxed it. r²SCAN at 500 eV (PAW, Γ point, dipole correction) then relaxed it for up to 12 steps, towards 0.12 eV/Å. Atoms tagged 0 stayed where the potentials put them, and those tagged 2 moved as one body. The undoped stacks' and crystalline oxides' values were calculated beforehand in the DFT code, with the same PAW files. A threshold shift is the vacuum step of a blank, which is the same stack with a layer of HfO₂, less this stack's.", "check_against_measurements": "This method missed its check: for six elements, differences between mean shifts were 0.32 V off, where 0.25 was allowed and predicting no change gives 0.44. That supports a large change's direction, and not its size. The other quantities are unchecked. No measured shift was compared for Rb. No measured shift was compared for U.", "limits": "There is no silicon channel, gate metal or fixed charge, and the layer was put at the interface by hand. The potentials have no explicit long-range electrostatics. PET-MAD's energies favour large dipoles more than r²SCAN's do, so it probably exaggerates differences between layers. The slab's free faces can set its gap. The melt's height is fixed by an assumed volume for each oxide, which the added thickness mostly repeats.", "note": "This is one small glass. Its step scatters from glass to glass by 0.6 to 1.2 V, depending on the layer, so only the mean of many is a prediction. A state's shares are as the DFT code divides it among the atoms, and another division would give other shares.", "zero_of_the_shifts": "The blank only adds HfO₂ to HfO₂, which should shift nothing, yet its vacuum step lies 0.26 ± 0.05 V from that of the stack with no layer, for an unknown cause. So the zero of these shifts is unsure by about that much, and those from the blank were mostly more negative than the measured ones.", "threshold_shift_of_all_cells_V": {"mean": -1.321, "standard_error": 0.109, "cells": 113, "mean_from_the_stack_with_no_layer": -1.048}, "r2SCAN": {"vacuum_step_hafnia_less_silica_eV": -0.803, "slab_gap_eV": 1.772, "highest_filled_state_shares": {"O": 0.93, "Si": 0.0, "Hf": 0.06, "Rb": 0.0, "U": 0.0}, "lowest_empty_state_shares": {"O": 0.11, "Si": 0.0, "Hf": 0.01, "Rb": 0.0, "U": 0.89}, "threshold_shift_V": -0.79, "largest_force_left_eV_per_angstrom": 0.112, "dopants": {"Rb": {"effective_coordination_number": 5.05, "oxygen_bond_angstrom": 2.88, "share_of_its_oxygens_on_Si": 0.35, "share_of_its_oxygens_on_Hf": 0.52}, "U": {"effective_coordination_number": 3.69, "oxygen_bond_angstrom": 1.965, "share_of_its_oxygens_on_Si": 0.12, "share_of_its_oxygens_on_Hf": 0.5}}, "Si_O_Si_bridges": 47, "oxygens_on_one_Si": 3, "O_O_bonds": 0}, "structure_from_the_learned_potentials": {"cell_angstrom": [10.5, 10.5, 30.0], "elements": "O O O Si O O Si O O Si Si Si O O Si Si O Si O Si O Si Si Si O O Si O Si O O O Si Si O O Si O O Si O O Si O O O O O O O O O O Si O Si Si O O Si O O O O O O O O Si O O O O O O O Hf Hf Hf Hf Hf Hf O Hf O Hf O O O O Hf O Hf O O O Hf O O Hf O O O O O O Hf Hf O O O O Hf Hf O O O O O O O O O O Hf O O O O O Hf Hf Hf Hf O Hf O Hf O O O O O Hf Rb O Rb O O U U Rb O O Rb O O Rb O O Rb", "tags": "10010000100000111011110111110010001010000100001011110011000110000111010121122221211111121222112222112211111121212121211121222121221122221212122111111111111111111", "positions_angstrom": [[3.123, 6.927, 12.27], [1.394, 6.51, 7.674], [8.62, 4.161, 5.417], [9.81, 7.876, 11.23], [8.257, 10.079, 8.957], [5.277, 7.773, 5.889], [3.845, 8.242, 6.457], [9.301, 0.424, 6.855], [5.733, 5.928, 11.873], [4.896, 7.31, 9.167], [1.675, 0.043, 9.042], [8.517, 4.153, 8.545], [9.757, 8.275, 7.588], [2.667, 0.768, 8.005], [8.347, 0.022, 10.525], [7.431, 2.943, 11.028], [5.842, 2.796, 11.964], [6.628, 7.547, 6.743], [4.142, 6.062, 9.9], [5.756, 9.171, 11.614], [4.003, 2.293, 10.135], [3.045, 0.126, 11.965], [4.367, 3.67, 6.46], [7.022, 6.753, 12.454], [9.512, 9.494, 11.154], [8.998, 4.066, 14.836], [7.659, 4.205, 13.907], [3.636, 4.315, 11.909], [2.022, 5.938, 6.292], [6.277, 7.185, 8.31], [8.401, 7.106, 11.626], [3.202, 4.806, 6.325], [3.911, 0.792, 6.995], [8.727, 9.536, 7.506], [6.567, 2.429, 9.671], [3.847, 7.892, 8.06], [1.966, 7.899, 13.047], [3.892, 2.138, 6.037], [4.679, 3.568, 8.049], [0.535, 7.675, 8.395], [0.061, 2.708, 6.586], [8.067, 3.602, 12.469], [7.195, 4.681, 6.087], [7.486, 8.92, 6.675], [1.434, 8.998, 8.639], [0.747, 5.16, 5.575], [1.929, 7.572, 14.602], [3.81, 9.864, 6.214], [10.424, 7.235, 9.862], [8.476, 1.556, 11.05], [1.492, 2.793, 15.403], [6.946, 10.096, 11.175], [7.202, 4.192, 7.625], [10.064, 4.243, 6.236], [7.459, 5.885, 13.746], [4.136, 5.839, 11.518], [5.148, 2.332, 8.978], [7.341, 6.294, 6.026], [0.371, 0.977, 8.841], [4.268, 2.781, 11.654], [2.288, 0.083, 10.544], [2.702, 7.331, 5.702], [9.688, 4.899, 7.688], [8.979, 2.593, 8.662], [5.714, 4.137, 5.609], [0.472, 7.608, 12.369], [4.558, 10.096, 12.118], [8.116, 4.318, 10.13], [9.943, 1.676, 7.71], [6.322, 8.192, 12.803], [5.21, 1.019, 7.991], [5.189, 8.335, 10.369], [10.074, 0.813, 24.583], [6.721, 7.036, 20.657], [9.992, 1.817, 17.438], [1.324, 3.206, 22.567], [3.077, 4.623, 23.048], [1.324, 1.961, 24.155], [8.33, 7.205, 24.158], [10.059, 5.806, 19.028], [6.576, 4.624, 23.048], [8.095, 2.709, 20.467], [2.764, 4.371, 17.59], [8.35, 8.471, 20.373], [3.01, 7.05, 20.636], [3.28, 0.238, 19.123], [1.004, 4.515, 19.752], [8.336, 8.455, 22.576], [7.924, 1.503, 15.835], [1.326, 5.734, 22.768], [10.077, 9.869, 23.061], [1.328, 8.455, 22.575], [1.567, 2.755, 20.524], [3.03, 9.566, 20.941], [10.08, 8.502, 24.538], [3.076, 8.504, 24.531], [8.325, 1.958, 24.153], [3.074, 3.256, 24.523], [7.556, 2.428, 18.541], [6.867, 5.604, 19.304], [10.075, 3.254, 24.528], [4.825, 0.485, 22.764], [10.155, 9.684, 20.938], [3.155, 1.58, 20.863], [6.594, 9.436, 20.949], [7.276, 4.842, 17.34], [4.921, 2.582, 20.513], [4.901, 8.079, 20.496], [4.827, 5.738, 22.76], [8.685, 9.798, 18.85], [6.573, 3.255, 24.519], [1.691, 1.776, 18.734], [3.074, 9.872, 23.057], [10.246, 0.465, 18.949], [3.08, 6.061, 24.576], [1.347, 6.933, 18.558], [8.328, 0.482, 22.769], [10.056, 1.949, 20.396], [10.122, 4.615, 17.31], [3.279, 4.158, 20.715], [3.075, 0.815, 24.579], [8.369, 6.982, 18.692], [1.323, 0.483, 22.77], [4.823, 3.211, 22.565], [6.575, 9.872, 23.057], [6.56, 1.625, 20.993], [6.577, 6.061, 24.576], [1.35, 9.622, 18.896], [8.331, 3.206, 22.567], [8.328, 5.734, 22.764], [1.118, 3.214, 17.189], [2.942, 5.54, 19.192], [4.824, 1.961, 24.149], [4.828, 7.208, 24.155], [10.076, 6.059, 24.581], [10.077, 4.621, 23.053], [10.128, 7.127, 20.622], [1.327, 7.206, 24.159], [6.506, 3.643, 14.867], [6.578, 8.503, 24.528], [4.644, 1.675, 18.753], [4.826, 8.46, 22.572], [6.573, 0.815, 24.577], [1.34, 8.268, 20.47], [6.473, 10.307, 17.507], [4.908, 6.112, 19.003], [10.288, 0.749, 14.51], [8.717, 4.616, 19.961], [3.24, 1.706, 12.477], [8.111, 3.154, 16.677], [2.014, 8.511, 16.761], [4.682, 5.485, 15.736], [0.325, 9.17, 16.387], [3.558, 7.582, 16.954], [4.143, 1.877, 15.443], [2.215, 9.551, 12.892], [4.58, 9.201, 18.95], [0.676, 4.076, 13.019], [2.99, 10.296, 16.98], [6.364, 4.175, 20.706], [9.195, 6.867, 15.711]]}, "structure_after_r2SCAN": {"cell_angstrom": [10.5, 10.5, 30.0], "elements": "O O O Si O O Si O O Si Si Si O O Si Si O Si O Si O Si Si Si O O Si O Si O O O Si Si O O Si O O Si O O Si O O O O O O O O O O Si O Si Si O O Si O O O O O O O O Si O O O O O O O Hf Hf Hf Hf Hf Hf O Hf O Hf O O O O Hf O Hf O O O Hf O O Hf O O O O O O Hf Hf O O O O Hf Hf O O O O O O O O O O Hf O O O O O Hf Hf Hf Hf O Hf O Hf O O O O O Hf Rb O Rb O O U U Rb O O Rb O O Rb O O Rb", "tags": "10010000100000111011110111110010001010000100001011110011000110000111010121122221211111121222112222112211111121212121211121222121221122221212122111111111111111111", "positions_angstrom": [[3.165, 6.904, 12.209], [1.394, 6.51, 7.674], [8.62, 4.161, 5.417], [9.846, 7.88, 11.213], [8.257, 10.079, 8.957], [5.277, 7.773, 5.889], [3.845, 8.242, 6.457], [9.301, 0.424, 6.855], [5.792, 5.912, 11.852], [4.896, 7.31, 9.167], [1.675, 0.043, 9.042], [8.517, 4.153, 8.545], [9.757, 8.275, 7.588], [2.667, 0.768, 8.005], [8.381, 0.008, 10.523], [7.456, 2.936, 11.016], [5.885, 2.752, 11.978], [6.628, 7.547, 6.743], [4.184, 6.034, 9.879], [5.794, 9.144, 11.616], [4.014, 2.288, 10.139], [3.094, 0.114, 11.944], [4.367, 3.67, 6.46], [7.073, 6.742, 12.446], [9.578, 9.499, 11.116], [9.314, 4.165, 14.658], [7.89, 4.217, 13.862], [3.714, 4.298, 11.899], [2.022, 5.938, 6.292], [6.277, 7.185, 8.31], [8.43, 7.136, 11.605], [3.202, 4.806, 6.325], [3.911, 0.792, 6.995], [8.727, 9.536, 7.506], [6.565, 2.441, 9.666], [3.847, 7.892, 8.06], [2.023, 7.869, 12.992], [3.892, 2.138, 6.037], [4.679, 3.568, 8.049], [0.535, 7.675, 8.395], [0.061, 2.708, 6.586], [8.134, 3.606, 12.408], [7.195, 4.681, 6.087], [7.486, 8.92, 6.675], [1.434, 8.998, 8.639], [0.747, 5.16, 5.575], [1.994, 7.518, 14.538], [3.81, 9.864, 6.214], [10.439, 7.215, 9.848], [8.486, 1.545, 11.019], [1.924, 2.81, 15.26], [7.01, 10.038, 11.2], [7.202, 4.192, 7.625], [10.064, 4.243, 6.236], [7.548, 5.88, 13.724], [4.197, 5.818, 11.497], [5.148, 2.332, 8.978], [7.341, 6.294, 6.026], [0.371, 0.977, 8.841], [4.313, 2.754, 11.659], [2.3, 0.086, 10.539], [2.702, 7.331, 5.702], [9.688, 4.899, 7.688], [8.979, 2.593, 8.662], [5.714, 4.137, 5.609], [0.517, 7.607, 12.339], [4.613, 10.106, 12.087], [8.102, 4.335, 10.109], [9.943, 1.676, 7.71], [6.331, 8.161, 12.814], [5.21, 1.019, 7.991], [5.195, 8.328, 10.369], [10.603, 0.768, 24.391], [7.238, 7.002, 20.501], [10.481, 1.85, 17.291], [1.854, 3.161, 22.375], [3.607, 4.578, 22.856], [1.854, 1.916, 23.963], [8.86, 7.16, 23.966], [10.558, 5.779, 18.874], [7.106, 4.58, 22.856], [8.617, 2.656, 20.294], [3.288, 4.37, 17.402], [8.855, 8.443, 20.194], [3.512, 6.998, 20.466], [3.81, 0.195, 18.932], [1.52, 4.451, 19.523], [8.865, 8.41, 22.384], [8.426, 1.544, 15.668], [1.856, 5.689, 22.576], [10.607, 9.825, 22.869], [1.858, 8.41, 22.383], [2.087, 2.7, 20.335], [3.584, 9.508, 20.749], [10.61, 8.457, 24.346], [3.605, 8.459, 24.339], [8.855, 1.914, 23.961], [3.604, 3.211, 24.331], [8.033, 2.405, 18.364], [7.374, 5.576, 19.157], [10.604, 3.21, 24.336], [5.355, 0.44, 22.572], [10.68, 9.637, 20.739], [3.676, 1.526, 20.676], [7.116, 9.405, 20.744], [7.742, 4.852, 17.212], [5.441, 2.532, 20.33], [5.407, 8.045, 20.301], [5.357, 5.693, 22.568], [9.178, 9.798, 18.681], [7.103, 3.21, 24.327], [2.216, 1.75, 18.531], [3.604, 9.827, 22.865], [10.763, 0.415, 18.739], [3.61, 6.016, 24.384], [1.839, 6.914, 18.391], [8.858, 0.437, 22.577], [10.575, 1.896, 20.199], [10.599, 4.635, 17.105], [3.797, 4.104, 20.511], [3.605, 0.77, 24.387], [8.887, 6.965, 18.537], [1.853, 0.438, 22.578], [5.353, 3.167, 22.373], [7.105, 9.828, 22.864], [7.079, 1.58, 20.806], [7.107, 6.017, 24.384], [1.889, 9.599, 18.757], [8.861, 3.161, 22.375], [8.858, 5.69, 22.572], [1.618, 3.238, 17.05], [3.452, 5.512, 19.025], [5.354, 1.916, 23.957], [5.358, 7.163, 23.962], [10.606, 6.015, 24.388], [10.607, 4.576, 22.861], [10.657, 7.063, 20.473], [1.857, 7.162, 23.967], [6.857, 3.581, 14.899], [7.108, 8.459, 24.336], [5.157, 1.638, 18.557], [5.356, 8.415, 22.38], [7.103, 0.77, 24.385], [1.852, 8.224, 20.308], [6.991, 10.313, 17.3], [5.414, 6.096, 18.842], [10.758, 0.76, 14.433], [9.236, 4.568, 19.786], [3.279, 1.686, 12.468], [8.633, 3.173, 16.558], [2.375, 8.514, 16.644], [5.162, 5.522, 15.658], [0.69, 9.271, 16.4], [3.931, 7.597, 16.707], [4.608, 1.896, 15.384], [2.283, 9.516, 12.858], [5.107, 9.156, 18.738], [0.993, 4.137, 12.992], [3.446, 10.258, 16.808], [6.89, 4.124, 20.528], [9.533, 6.912, 15.582]]}, "run_times": ["melt and quench of 2 cells with the learned potential PET-MAD, 64 runs (161 atoms): 2,244 to 7,553 s each on 4 vCPUs (AMD EPYC, Intel Xeon).", "r²SCAN relaxation, 122 runs (161 atoms): 326 to 2,683 s each on 16 vCPUs (AMD EPYC, Intel Xeon).", "HSE06 single point, 2 runs (161 atoms): 611 to 837 s each on 16 vCPUs (AMD EPYC)."]}